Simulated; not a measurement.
{"series": "A molecule breaks one of its bonds on a bare surface (the etchant: SOCl₂)", "what_changes": "the surface and its site", "about": "These values are gathered from the members' own records, and the series may have further members that aren't given here. A pair of members is compared in the methods that have both. The methods disagree on it if two put it in opposite orders, each by more than any stated margin, and it's otherwise too close to tell if one is within that margin. Signs are counted likewise. A percentage is null where the mean size is within the margin. Agreement between methods doesn't show that they're right.", "quantities": [{"quantity": "the barrier from the lowest earlier minimum on the surface to the saddle, in eV", "methods_and_checks": ["Plane-wave PAW DFT on slabs in VASP 6.6.1, with no zero-point terms. A learned potential proposed the structures, r²SCAN+rVV10 converged them, and any other method is a single point on those. This sort of step hasn't been checked against measurements. Where 17 saddles from the same search were set against experiments, mostly for small molecules on silicon and metals, r²SCAN+rVV10's energy from the gas was off by 0.38 eV on average (70% of their mean size), and too low in 16. These checks, and any counts of repeated searches, are from calculations in our DFT code, another code. The quickest 26 of 28 steps that were searched afresh in both codes had the same sort of outcome, though in one a search found only a part of the path. Their r²SCAN+rVV10 barriers and other energies differed by a mean 0.018 eV (under 2%), and by at most 0.05 eV but for two reaction energies (0.13 and 0.28 eV), whose searches probably found different products. The other 2 weren't compared. RPBE has no dispersion term, so can put a state that dispersion binds, as it does a large adsorbed molecule, far too high. The methods' agreement is therefore also counted without it."]}, {"quantity": "the largest rise on the whole way from the reactants to the products, any desorption included, in eV", "methods_and_checks": ["Plane-wave PAW DFT on slabs in VASP 6.6.1, with no zero-point terms. A learned potential proposed the structures, r²SCAN+rVV10 converged them, and any other method is a single point on those. This sort of step hasn't been checked against measurements. Where 17 saddles from the same search were set against experiments, mostly for small molecules on silicon and metals, r²SCAN+rVV10's energy from the gas was off by 0.38 eV on average (70% of their mean size), and too low in 16. These checks, and any counts of repeated searches, are from calculations in our DFT code, another code. The quickest 26 of 28 steps that were searched afresh in both codes had the same sort of outcome, though in one a search found only a part of the path. Their r²SCAN+rVV10 barriers and other energies differed by a mean 0.018 eV (under 2%), and by at most 0.05 eV but for two reaction energies (0.13 and 0.28 eV), whose searches probably found different products. The other 2 weren't compared. RPBE has no dispersion term, so can put a state that dispersion binds, as it does a large adsorbed molecule, far too high. The methods' agreement is therefore also counted without it."]}, {"quantity": "the saddle's energy from the gas, in eV", "methods_and_checks": ["Plane-wave PAW DFT on slabs in VASP 6.6.1, with no zero-point terms. A learned potential proposed the structures, r²SCAN+rVV10 converged them, and any other method is a single point on those. This sort of step hasn't been checked against measurements. Where 17 saddles from the same search were set against experiments, mostly for small molecules on silicon and metals, r²SCAN+rVV10's energy from the gas was off by 0.38 eV on average (70% of their mean size), and too low in 16. These checks, and any counts of repeated searches, are from calculations in our DFT code, another code. The quickest 26 of 28 steps that were searched afresh in both codes had the same sort of outcome, though in one a search found only a part of the path. Their r²SCAN+rVV10 barriers and other energies differed by a mean 0.018 eV (under 2%), and by at most 0.05 eV but for two reaction energies (0.13 and 0.28 eV), whose searches probably found different products. The other 2 weren't compared. RPBE has no dispersion term, so can put a state that dispersion binds, as it does a large adsorbed molecule, far too high. The methods' agreement is therefore also counted without it."], "members": [{"member": "a free monolayer of MoS₂, with one top S in 16 missing", "note": "Its own record lists a doubt.", "r²SCAN+rVV10": -0.17, "HSE06-D3(BJ)": -0.26, "rev-vdW-DF2": -0.28, "RPBE": 0.65}, {"member": "bare AlN(10-10)", "note": "A path with no barrier was found. The path's own product is bonded to its own periodic image, in a chain along the surface. "}, {"member": "bare Cu₂O(111)", "note": "A path with no barrier was found."}, {"member": "bare GaAs(110)", "note": "Its own record lists a doubt.", "r²SCAN+rVV10": -0.53, "HSE06-D3(BJ)": -0.6, "rev-vdW-DF2": -0.5, "RPBE": 0.32}, {"member": "bare GaN(10-10)", "note": "A path with no barrier was found."}, {"member": "bare In₀.₅Ga₀.₅As(110)", "note": "Its own record lists a doubt.", "r²SCAN+rVV10": -0.75, "HSE06-D3(BJ)": -0.7, "rev-vdW-DF2": -0.73, "RPBE": 0.13}, {"member": "bare MgO(100)", "note": "Its own record lists a doubt.", "r²SCAN+rVV10": -0.07, "HSE06-D3(BJ)": -0.15, "rev-vdW-DF2": 0.03, "RPBE": 0.86}, {"member": "bare Si(100), with buckled dimers (p(2×2))", "note": "A path with no barrier was found."}, {"member": "bare Si₀.₅Ge₀.₅(100), with buckled dimers (p(2×2))", "note": "A path with no barrier was found."}, {"member": "bare anatase TiO₂(101)", "note": "Its path leads to Cl (on 1 Ti) + SOCl (on 1 O and 1 Ti), in a form 0.68 eV above the lowest product found in r²SCAN+rVV10. The barrier to that one wasn't calculated.", "r²SCAN+rVV10": -0.4, "HSE06-D3(BJ)": -0.34, "rev-vdW-DF2": -0.31, "RPBE": 0.95}, {"member": "bare bixbyite In₂O₃(111)", "note": "Its path leads to Cl (on 2 In) + SOCl (on 1 In and 1 O), in a form 0.53 eV above the lowest product found in r²SCAN+rVV10. The barrier to that one wasn't calculated.", "r²SCAN+rVV10": -0.87, "HSE06-D3(BJ)": -0.72, "rev-vdW-DF2": -0.74, "RPBE": 0.18}, {"member": "bare bixbyite Y₂O₃(111)", "note": "A path with no barrier was found."}, {"member": "bare hexagonal La₂O₃(0001)", "note": "Its own record lists a doubt. Its path starts from an adduct with the surface, whose forming wasn't followed. Its path leads to Cl (on 2 La) + SOCl (on 1 La and 1 O), in a form 0.60 eV above the lowest product found in r²SCAN+rVV10. The barrier to that one wasn't calculated.", "r²SCAN+rVV10": -0.93, "HSE06-D3(BJ)": -1.13, "rev-vdW-DF2": -0.76, "RPBE": 0.19}, {"member": "bare rutile GeO₂(110)", "note": "Its own record lists a doubt.", "r²SCAN+rVV10": -0.99, "HSE06-D3(BJ)": -0.8, "rev-vdW-DF2": -0.87, "RPBE": 0.61}, {"member": "bare rutile SnO₂(110)", "note": "A path with no barrier was found."}, {"member": "bare wurtzite ZnO(10-10)", "note": "A path with no barrier was found."}, {"member": "bare β-Ga₂O₃(010)", "note": "Its path leads to Cl (on 2 Ga) + SOCl (on 1 Ga and 1 O), in a form 0.61 eV above the lowest product found in r²SCAN+rVV10. The barrier to that one wasn't calculated.", "r²SCAN+rVV10": -1.34, "HSE06-D3(BJ)": -1.16, "rev-vdW-DF2": -1.15, "RPBE": -0.07}, {"member": "bare β-Si₃N₄(0001)", "note": "A path with no barrier was found."}, {"member": "bare β-Si₃N₄(10-10)", "note": "A path with no barrier was found."}], "agreement": {"margin": 0.03, "all methods but RPBE": {"on_each_member's_sign": {"agree": 8, "disagree": 0, "too_close_to_tell": 1}, "on_each_pair's_order": {"agree": 30, "disagree": 1, "too_close_to_tell": 5}}, "all methods": {"on_each_member's_sign": {"agree": 1, "disagree": 8}, "on_each_pair's_order": {"agree": 26, "disagree": 8, "too_close_to_tell": 2}}, "HSE06-D3(BJ) against r²SCAN+rVV10": {"on_each_member's_sign": {"agree": 9, "disagree": 0}, "on_each_pair's_order": {"agree": 33, "disagree": 1, "too_close_to_tell": 2}, "mean_difference": 0.0211, "mean_absolute_difference_as_percent_of_the_mean_size": 17.7, "mean_absolute_difference_in_changes_between_members_as_percent_of_their_mean_size": 33.1}, "rev-vdW-DF2 against r²SCAN+rVV10": {"on_each_member's_sign": {"agree": 8, "disagree": 0, "too_close_to_tell": 1}, "on_each_pair's_order": {"agree": 32, "disagree": 0, "too_close_to_tell": 4}, "mean_difference": 0.0822, "mean_absolute_difference_as_percent_of_the_mean_size": 15.9, "mean_absolute_difference_in_changes_between_members_as_percent_of_their_mean_size": 21.0}, "RPBE against r²SCAN+rVV10": {"on_each_member's_sign": {"agree": 1, "disagree": 8}, "on_each_pair's_order": {"agree": 27, "disagree": 8, "too_close_to_tell": 1}, "mean_difference": 1.1, "mean_absolute_difference_as_percent_of_the_mean_size": 163.1, "mean_absolute_difference_in_changes_between_members_as_percent_of_their_mean_size": 62.5}}}, {"quantity": "the adsorption energy, in eV", "methods_and_checks": ["Plane-wave PAW DFT on slabs in VASP 6.6.1, with no zero-point terms. A learned potential proposed the structures, r²SCAN+rVV10 converged them, and any other method is a single point on those. This sort of step hasn't been checked against measurements. Where 17 saddles from the same search were set against experiments, mostly for small molecules on silicon and metals, r²SCAN+rVV10's energy from the gas was off by 0.38 eV on average (70% of their mean size), and too low in 16. These checks, and any counts of repeated searches, are from calculations in our DFT code, another code. The quickest 26 of 28 steps that were searched afresh in both codes had the same sort of outcome, though in one a search found only a part of the path. Their r²SCAN+rVV10 barriers and other energies differed by a mean 0.018 eV (under 2%), and by at most 0.05 eV but for two reaction energies (0.13 and 0.28 eV), whose searches probably found different products. The other 2 weren't compared. RPBE has no dispersion term, so can put a state that dispersion binds, as it does a large adsorbed molecule, far too high. The methods' agreement is therefore also counted without it."]}, {"quantity": "the reaction energy, in eV", "methods_and_checks": ["Plane-wave PAW DFT on slabs in VASP 6.6.1, with no zero-point terms. A learned potential proposed the structures, r²SCAN+rVV10 converged them, and any other method is a single point on those. This sort of step hasn't been checked against measurements. Where 17 saddles from the same search were set against experiments, mostly for small molecules on silicon and metals, r²SCAN+rVV10's energy from the gas was off by 0.38 eV on average (70% of their mean size), and too low in 16. These checks, and any counts of repeated searches, are from calculations in our DFT code, another code. The quickest 26 of 28 steps that were searched afresh in both codes had the same sort of outcome, though in one a search found only a part of the path. Their r²SCAN+rVV10 barriers and other energies differed by a mean 0.018 eV (under 2%), and by at most 0.05 eV but for two reaction energies (0.13 and 0.28 eV), whose searches probably found different products. The other 2 weren't compared. RPBE has no dispersion term, so can put a state that dispersion binds, as it does a large adsorbed molecule, far too high. The methods' agreement is therefore also counted without it. A member's note names its product. In a plain one just one of the gas's bonds has parted, no halogen has taken the site of one of the surface's anions, and no two of those have bonded. A product that has reacted further can lie far lower, and so doesn't compare with plain ones."], "members": [{"member": "a free monolayer of MoS₂, with one top S in 16 missing", "note": "Its own record lists a doubt. Its path ends as Cl (on 3 Mo) + SOCl (near the surface, with no covalent bond to it).", "r²SCAN+rVV10": -1.22, "HSE06-D3(BJ)": -1.65, "rev-vdW-DF2": -1.08, "RPBE": 0.07}, {"member": "bare AlN(10-10)", "note": "Its own record lists a doubt. The path's own product is bonded to its own periodic image, in a chain along the surface. Its path ends as Cl (on 1 Al) + SOCl (on 1 Al and 1 N), with the surface's Al86–N91 formed, and Al86–N92 parted. Off the path, one of the potential's adsorbed complexes fell in DFT to 2 Cl (each on 1 Al) + SO (on 1 N), for a lower reaction energy, of -5.10 eV in r²SCAN+rVV10, which includes any change in the surface's own bonds.", "r²SCAN+rVV10": -4.97, "HSE06-D3(BJ)": -5.2, "rev-vdW-DF2": -4.51, "RPBE": -3.43}, {"member": "bare Cu₂O(111)", "note": "Its own record lists a doubt. Its path ends as Cl (on 1 Cu) + SOCl (on 3 Cu), with the surface's Cu79–Cu83 and Cu80–Cu88 formed, and Cu59–Cu80, Cu77–Cu84, Cu79–Cu82 and Cu80–Cu87 parted. The product's fragments have taken electrons from the slab's valence band, which all but closes its gap. Semilocal DFT tends to spread such holes out, and so probably puts this product too low. DFT also met a lower product, in which the slab has rebuilt, with its atoms moving by up to 1.8 Å, for a reaction energy of -3.23 eV in r²SCAN+rVV10.", "r²SCAN+rVV10": -2.46, "HSE06-D3(BJ)": -1.88, "rev-vdW-DF2": -2.02, "RPBE": -0.81}, {"member": "bare GaAs(110)", "note": "Its own record lists a doubt. Its path ends as Cl (on 1 Ga) + SOCl (on 1 As). It's to the lowest product found, which is at another bond or site than the path. The path's own is -1.71 eV in r²SCAN+rVV10. The lowest product found with no other bond of the gas parted is another form of Cl (on 1 Ga) + SOCl (on 1 As).", "r²SCAN+rVV10": -2.1, "HSE06-D3(BJ)": -2.28, "rev-vdW-DF2": -1.94, "RPBE": -0.86}, {"member": "bare GaN(10-10)", "note": "Its path ends as Cl (on 1 Ga) + SOCl (on 1 Ga and 1 N). Off the path, one of the potential's adsorbed complexes fell in DFT to 2 Cl (each on 1 Ga) + SO (on 1 Ga and 1 N), for a lower reaction energy, of -4.51 eV in r²SCAN+rVV10, which includes any change in the surface's own bonds.", "r²SCAN+rVV10": -3.89, "HSE06-D3(BJ)": -4.09, "rev-vdW-DF2": -3.42, "RPBE": -2.3}, {"member": "bare In₀.₅Ga₀.₅As(110)", "note": "Its own record lists a doubt. Its path ends as Cl (on 1 Ga) + SOCl (on 1 As). It's to the lowest product found, which is at another bond or site than the path. The path's own is -1.86 eV in r²SCAN+rVV10. The lowest product found with no other bond of the gas parted is Cl (on 1 In) + SOCl (on 1 As and 1 In).", "r²SCAN+rVV10": -2.17, "HSE06-D3(BJ)": -2.31, "rev-vdW-DF2": -1.97, "RPBE": -1.01}, {"member": "bare MgO(100)", "note": "Its own record lists a doubt. Its path ends as Cl (on 1 Mg) + SOCl (on 2 Mg and 1 O), with the surface's Mg33–O81 parted.", "r²SCAN+rVV10": -1.47, "HSE06-D3(BJ)": -1.74, "rev-vdW-DF2": -1.16, "RPBE": -0.32}, {"member": "bare Si(100), with buckled dimers (p(2×2))", "note": "Its own record lists a doubt. Its path ends as Cl (on 1 Si) + SOCl (on 1 Si). It's to the lowest product found, which is at another bond or site than the path. The path's own is -2.99 eV in r²SCAN+rVV10. The lowest product found with no other bond of the gas parted is Cl (on 1 Si) + SOCl (on 2 Si).", "r²SCAN+rVV10": -3.95, "HSE06-D3(BJ)": -4.06, "rev-vdW-DF2": -3.68, "RPBE": -2.81}, {"member": "bare Si₀.₅Ge₀.₅(100), with buckled dimers (p(2×2))", "note": "Its own record lists a doubt. Its path ends as Cl (on 1 Si) + SOCl (on 1 Ge). It's to the lowest product found, which is at another bond or site than the path. The path's own is -3.10 eV in r²SCAN+rVV10. The lowest product found with no other bond of the gas parted is Cl (on 1 Si) + SOCl (on 1 Ge and 1 Si).", "r²SCAN+rVV10": -3.87, "HSE06-D3(BJ)": -3.99, "rev-vdW-DF2": -3.53, "RPBE": -2.52}, {"member": "bare anatase TiO₂(101)", "note": "Its path ends as Cl (on 1 Ti) + SOCl (on 1 O and 1 Ti). It's to the lowest product found, which is at another bond or site than the path. The path's own is -1.34 eV in r²SCAN+rVV10. The lowest product also has Ti133–O139 parted, which its energy includes. The lowest product found with no other bond of the gas parted is Cl (on 1 Ti) + SOCl (on 1 O and 2 Ti).", "r²SCAN+rVV10": -2.01, "HSE06-D3(BJ)": -2.07, "rev-vdW-DF2": -1.63, "RPBE": -0.4}, {"member": "bare bixbyite In₂O₃(111)", "note": "Its path ends as Cl (on 2 In) + SOCl (on 1 In and 1 O), with the surface's In106–O115 parted. It's to the lowest product found, which is at another bond or site than the path. The path's own is -2.95 eV in r²SCAN+rVV10. The lowest product also has In105–O119 parted, which its energy includes. The lowest product found with no other bond of the gas parted is another form of Cl (on 2 In) + SOCl (on 1 In and 1 O).", "r²SCAN+rVV10": -3.48, "HSE06-D3(BJ)": -3.65, "rev-vdW-DF2": -2.92, "RPBE": -1.85}, {"member": "bare bixbyite Y₂O₃(111)", "note": "Its path ends as Cl (on 3 Y) + SOCl (on 1 O and 1 Y). It's to the lowest product found, which is at another bond or site than the path. The path's own is -4.10 eV in r²SCAN+rVV10. The lowest product found with no other bond of the gas parted is another form of Cl (on 3 Y) + SOCl (on 1 O and 1 Y).", "r²SCAN+rVV10": -4.34, "HSE06-D3(BJ)": -4.58, "rev-vdW-DF2": -3.88, "RPBE": -2.96}, {"member": "bare hexagonal La₂O₃(0001)", "note": "Its own record lists a doubt. Its path starts from an adduct with the surface, whose forming wasn't followed. Its path ends as Cl (on 2 La) + SOCl (on 1 La and 1 O), with the surface's La57–O84 formed. It's to the lowest product found, which is at another bond or site than the path. The path's own is -2.44 eV in r²SCAN+rVV10. The lowest product also has La57–O84 formed, which its energy includes. The lowest product found with no other bond of the gas parted is Cl (on 3 La) + SOCl (on 2 La and 1 O).", "r²SCAN+rVV10": -3.03, "HSE06-D3(BJ)": -3.36, "rev-vdW-DF2": -2.58, "RPBE": -1.47}, {"member": "bare rutile GeO₂(110)", "note": "Its own record lists a doubt. Its path ends as Cl (on 1 Ge) + SOCl (on 1 Ge and 1 O). It's to the lowest product found, which is at another bond or site than the path. The path's own is -1.74 eV in r²SCAN+rVV10. The lowest product found with no other bond of the gas parted is another form of Cl (on 1 Ge) + SOCl (on 1 Ge and 1 O).", "r²SCAN+rVV10": -2.0, "HSE06-D3(BJ)": -1.99, "rev-vdW-DF2": -1.61, "RPBE": -0.22}, {"member": "bare rutile SnO₂(110)", "note": "Its own record lists a doubt. Its path ends as Cl (on 1 Sn) + SOCl (on 1 O and 1 Sn). It's to the lowest product found, which is at another bond or site than the path. The path's own is -2.84 eV in r²SCAN+rVV10. The lowest product found with no other bond of the gas parted is another form of Cl (on 1 Sn) + SOCl (on 1 O and 1 Sn). DFT also met a lower product, in which another of the gas's bonds is stretched by over a fifth, for a reaction energy of -3.07 eV in r²SCAN+rVV10.", "r²SCAN+rVV10": -2.91, "HSE06-D3(BJ)": -3.08, "rev-vdW-DF2": -2.4, "RPBE": -1.19}, {"member": "bare wurtzite ZnO(10-10)", "note": "Its path ends as Cl (on 2 Zn) + SOCl (on 1 O and 1 Zn), with the surface's Zn113–O122 formed, and Zn113–O121 parted. DFT also met a lower product, in which another of the gas's bonds is stretched by over a fifth, for a reaction energy of -3.24 eV in r²SCAN+rVV10. Off the path, one of the potential's adsorbed complexes fell in DFT to 2 Cl (each on 2 Zn) + SO (on 2 O and 1 Zn), for a lower reaction energy, of -3.44 eV in r²SCAN+rVV10, which includes any change in the surface's own bonds.", "r²SCAN+rVV10": -3.02, "HSE06-D3(BJ)": -3.19, "rev-vdW-DF2": -2.58, "RPBE": -1.79}, {"member": "bare β-Ga₂O₃(010)", "note": "Its path ends as Cl (on 2 Ga) + SOCl (on 1 Ga and 1 O). It's to the lowest product found, which is at another bond or site than the path. The path's own is -3.19 eV in r²SCAN+rVV10. The lowest product also has Ga103–O109 formed, and Ga85–O115 and Ga103–O115 parted, which its energy includes. The lowest product found with no other bond of the gas parted is another form of Cl (on 2 Ga) + SOCl (on 1 Ga and 1 O).", "r²SCAN+rVV10": -3.79, "HSE06-D3(BJ)": -3.95, "rev-vdW-DF2": -3.28, "RPBE": -2.44}, {"member": "bare β-Si₃N₄(0001)", "note": "Its own record lists a doubt. Its path ends as Cl (on 1 Si) + SOCl (on 1 N and 1 Si). It's to the lowest product found. The path's own is -4.44 eV in r²SCAN+rVV10. The lowest product found with no other bond of the gas parted is another form of Cl (on 1 Si) + SOCl (on 1 N and 1 Si). Off the path, one of the potential's adsorbed complexes fell in DFT to 2 Cl (each on 1 Si) + SO (on 2 N and 1 Si), for a lower reaction energy, of -5.68 eV in r²SCAN+rVV10, which includes any change in the surface's own bonds.", "r²SCAN+rVV10": -5.22, "HSE06-D3(BJ)": -5.51, "rev-vdW-DF2": -4.77, "RPBE": -3.39}, {"member": "bare β-Si₃N₄(10-10)", "note": "Its own record lists a doubt. Its path ends as Cl (on 1 Si) + SOCl (on 1 N), with the surface's N44–Si80 parted. It's to the lowest product found, which is at another bond or site than the path. The path's own is -4.11 eV in r²SCAN+rVV10. The lowest product also has N44–Si80 parted, which its energy includes. The lowest product found with no other bond of the gas parted is Cl (on 1 Si) + SOCl (on 2 Si), with the surface's N44–Si80 and N45–Si81 and N47–Si83 parted, which leaves two unpaired electrons on the surface.", "r²SCAN+rVV10": -5.9, "HSE06-D3(BJ)": -5.61, "rev-vdW-DF2": -5.53, "RPBE": -4.83}], "agreement": {"margin": 0.03, "all methods but RPBE": {"on_each_member's_sign": {"agree": 19, "disagree": 0}, "on_each_pair's_order": {"agree": 162, "disagree": 5, "too_close_to_tell": 4}}, "all methods": {"on_each_member's_sign": {"agree": 18, "disagree": 1}, "on_each_pair's_order": {"agree": 159, "disagree": 9, "too_close_to_tell": 3}}, "HSE06-D3(BJ) against r²SCAN+rVV10": {"on_each_member's_sign": {"agree": 19, "disagree": 0}, "on_each_pair's_order": {"agree": 162, "disagree": 4, "too_close_to_tell": 5}, "mean_difference": -0.126, "mean_absolute_difference_as_percent_of_the_mean_size": 6.7, "mean_absolute_difference_in_changes_between_members_as_percent_of_their_mean_size": 14.5}, "rev-vdW-DF2 against r²SCAN+rVV10": {"on_each_member's_sign": {"agree": 19, "disagree": 0}, "on_each_pair's_order": {"agree": 167, "disagree": 0, "too_close_to_tell": 4}, "mean_difference": 0.385, "mean_absolute_difference_as_percent_of_the_mean_size": 11.8, "mean_absolute_difference_in_changes_between_members_as_percent_of_their_mean_size": 9.0}, "RPBE against r²SCAN+rVV10": {"on_each_member's_sign": {"agree": 18, "disagree": 1}, "on_each_pair's_order": {"agree": 163, "disagree": 5, "too_close_to_tell": 3}, "mean_difference": 1.44, "mean_absolute_difference_as_percent_of_the_mean_size": 44.1, "mean_absolute_difference_in_changes_between_members_as_percent_of_their_mean_size": 18.4}}}]}